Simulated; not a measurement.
{"formula": "Ni6CuAl", "space_group": "P4/mmm", "property": "relaxed structure and formation energy", "method": {"name": "r²SCAN", "program": "dft", "known_error": "On magnetic metals in our tests, it missed measured formation enthalpies by 0.08 eV per atom and volumes by 2% on average. Its competing phases and elements may have used any of our builds. Put on one zero, their energies agreed within 0.13 meV per atom in nine of ten, but about one magnetic run in fifty ended in another state."}, "notes": ["A learned potential took the relaxation's first steps, and DFT finished it. No distortion of lower symmetry was looked for, except any that an order of spins or orbitals brings, so the crystal may be unstable against one.", "The hull is built from a list of measured and predicted phases of these elements, in the same method. Most of those were relaxed by a learned potential and then loosely by DFT, which in a few left the potential's cell as it was.", "In our tests the cohesive energies of 22 transition metals missed by 0.4 eV per atom on average, and a compound carries its elements' errors in proportion.", "The states at the Fermi level are averaged over about 0.1 eV.", "A label such as Ni1 counts that element's sites, in the structure's order.", "The formation energy is relative to ferromagnetic fcc Ni, fcc Cu and fcc Al.", "Our list of phases has no other structure of this formula, so none was compared.", "The relaxed crystal is itself among the listed phases, one from the Materials Project.", "r²SCAN can give a metal moments that are too large, or that the real one lacks, and can choose the wrong order."], "values": {"formation_energy_eV_per_atom": -0.174, "energy_above_hull_meV_per_atom": 38, "cohesive_energy_eV_per_atom": 4.6, "band_gap_eV": 0.0, "states_at_fermi_level_per_eV_per_atom": 0.68, "unenhanced_sommerfeld_coefficient_mJ_per_K2_per_mol_of_atoms": 1.59, "density_g_per_cm3": 8.47, "volume_Å3_per_atom": 10.85, "magnetic_order": "ferromagnetic", "kind_of_order_is_decided_in_this_method": true, "net_moment_μB_per_formula_unit": 2.88, "dimensions_of_bonding": 3, "is_polar": false, "nearest_neighbours_Å": {"Ni–Al": 2.48, "Ni–Cu": 2.48, "Ni–Ni": 2.48}, "neighbours": {"Ni1": "8 Ni at 2.48 Å and 4 Cu at 2.48 Å [cuboctahedron]", "Ni2": "4 Al at 2.48 Å and 8 Ni at 2.49 Å [cuboctahedron]", "Ni3": "8 Ni (6 at 2.48 and 2 at 2.49 Å), 2 Cu at 2.48 Å and 2 Al at 2.49 Å [cuboctahedron]", "Cu": "12 Ni at 2.48 Å [cuboctahedron]", "Al": "12 Ni (4 at 2.48 and 8 at 2.49 Å) [cuboctahedron]"}, "shortest_distances_of_other_pairs_Å": {"Cu–Cu": 3.51, "Al–Al": 3.51, "Cu–Al": 3.52}, "lowest_mixture_of_other_formulas": [{"formula": "Ni3Al", "space_group": "Pm-3m", "share_of_atoms": 0.5, "formation_energy_eV_per_atom": -0.424, "structure_is_from": "the Materials Project"}, {"formula": "Ni", "share_of_atoms": 0.375}, {"formula": "Cu", "share_of_atoms": 0.125}], "energy_above_that_mixture_meV_per_atom": 38}, "structure": {"cell": {"a": 3.51, "c": 7.044}, "sites": [["Ni", "1a", 0, 0, 0], ["Ni", "1b", 0, 0, 0.5], ["Ni", "4i", 0, 0.5, 0.2484], ["Cu", "1c", 0.5, 0.5, 0], ["Al", "1d", 0.5, 0.5, 0.5]], "relaxed_in": "r²SCAN", "before_relaxation": {"source": "a calculated one from the Materials Project", "space_group": "P4/mmm", "cell": {"a": 3.543, "c": 7.091}, "sites": [["Ni", "1a", 0, 0, 0], ["Ni", "1b", 0, 0, 0.5], ["Ni", "4i", 0, 0.5, 0.2494], ["Cu", "1c", 0.5, 0.5, 0], ["Al", "1d", 0.5, 0.5, 0.5]]}}, "run_times": {"relaxation_and_ground_state": ["r²SCAN single point, 5 runs (8 atoms): from 7 s (486 k-points, spin-polarised, light settings) to 17 s (980 k-points, spin-polarised) on 4 vCPUs, summing to 50 s.", "r²SCAN relaxation (8 atoms, 432 k-points, spin-polarised, 5 steps): 17 s on 4 vCPUs (Intel Xeon 6975P-C).", "r²SCAN single point, 13 runs (spin-polarised, light settings): from 32 s (8 atoms, 486 k-points) to 14 min (16 atoms, 256 k-points) on 4 vCPUs, summing to 62 min.", "r²SCAN single point, 2 runs (16 atoms, spin-polarised): 28 s (490 k-points) and 3.1 min (256 k-points, light settings) on 16 vCPUs (AMD EPYC).", "r²SCAN single point, with its SCF unconverged (16 atoms, 256 k-points, spin-polarised, light settings): 5.9 min on 4 vCPUs (Intel Xeon 6975P-C).", "r²SCAN single point with band energies (8 atoms, 980 k-points, bands at 242 k-points, spin-polarised): 26 s on 4 vCPUs (Intel Xeon 6975P-C).", "Together these used 5.6 vCPU-hours."]}}